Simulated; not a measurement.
{"formula": "Y5Cu3", "space_group": "P-1", "property": "Bader charges", "method": {"name": "r²SCAN, with Bader's analysis of the density", "program": "our DFT code", "known_error": "In our tests on over 100 crystals, our DFT code's and VASP's mean charges of an element differed by 0.01 e in the median, and by about 0.3 e at most, in perchlorates, where our DFT code's match a calculation with all the electrons."}, "notes": ["Sites are numbered by element in the order of the structure's list, and are given only where an element's atoms differ by 0.05 e or more.", "A Bader charge is not an oxidation state: in a salt it's usually smaller, and in an alloy it also counts how the atoms share the space.", "Our own script averages the atoms' charges, and gives any maximum of the density on a bond between two like atoms of a non-metal or metalloid to those atoms.", "Electrons between the atoms, as in an electride, count as an atom's unless the density has a maximum there.", "The remaining notes are on the crystal's structure and ground state.", "r²SCAN can give a metal moments that are too large, or that the real one lacks, and can choose the wrong order."], "caution": "The crystal's structure or ground state is in some doubt; see the notes after the results.", "structure": {"cell": {"a": 6.517, "b": 7.148, "c": 9.027, "alpha": 88.69, "beta": 75.38, "gamma": 80.03}, "sites": [["Y", "2i", 0.009, 0.1771, 0.1595], ["Y", "2i", 0.1207, 0.3269, 0.7322], ["Y", "2i", 0.2784, 0.9429, 0.454], ["Y", "2i", 0.4159, 0.4026, 0.3374], ["Y", "2i", 0.443, 0.7662, 0.0488], ["Cu", "2i", 0.0425, 0.6529, 0.5426], ["Cu", "2i", 0.1895, 0.5054, 0.9998], ["Cu", "2i", 0.3835, 0.9808, 0.7875]], "relaxed_in": "r²SCAN", "starting_structure": "a calculated one from the Alexandria database"}, "values": {"mean_charges_e": {"Y": 1.27, "Cu": -2.12}, "charges_of_unlike_sites_e": {"Y1": 1.37, "Y2": 1.36, "Y3": 1.14, "Y4": 1.28, "Y5": 1.19, "Cu1": -2.04, "Cu2": -1.87, "Cu3": -2.43}, "mean_basin_volumes_Å3": {"Y": 20.9, "Cu": 31.9}}, "ground_state": {"method": "r²SCAN", "program": "our DFT code", "energy_above_hull_meV_per_atom": 50, "magnetic_order": "ferromagnetic"}, "notes_on_the_results": {"notes": ["The remaining notes are on the crystal's structure and ground state.", "Another structure of this formula, one from Alexandria in space group P4/mmm, lies 9 meV per atom below the crystal."]}, "run_times": {"this_property": ["Our DFT code, r²SCAN single point with Bader charges (16 atoms, 270 k-points, spin-polarised): 5.2 min on 16 vCPUs (Intel Xeon)."]}}